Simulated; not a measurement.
{"formula": "EuGa2O(BO3)2", "space_group": "C2", "property": "Mössbauer parameters", "of": {"nucleus": "151Eu"}, "method": {"name": "r²SCAN", "program": "dft", "known_error": "In our tests its isomer shifts missed 26 measured ones by 1.3 mm/s on average, of a range of 14."}, "notes": ["The parameters are for atoms at rest. Velocities are for the γ ray of 21.54 keV. The coupling is eQVzz, for the ground level's tabulated quadrupole moment Q of +903 mb (Stone, IAEA, INDC(NDS)-0833, 2021).", "The isomer shift is against EuF₃, from the density at the nucleus by a straight line that is fitted to the measured shifts of 26 sites. It spreads the shifts of Eu(II) about half as widely again as they are measured. For Eu(III) it has held only in oxides and a fluoride. Beside Cl and Br, r²SCAN left that ion partly divalent, and its shift 4 mm/s too low. We haven't compared this nucleus's calculated couplings with measured ones.", "Spin–orbit coupling is left out, which can move the gradients at and beside Eu. In our tests it moved some heavy elements' by next to nothing, and Bi's in Bi₂Se₃ by over half.", "The gradients are those of the magnetic state, whose order, uneven filling of the orbitals or slight distortion can give a site a gradient or an asymmetry that the structure's symmetry forbids.", "In a metal, Eu that is really trivalent or of intermediate valence can come out too nearly divalent, with a shift that is several mm/s too low.", "The line was fitted to shifts from −13.6 to +0.8 mm/s, so one outside that range may be further off.", "The remaining notes are on the crystal's structure and ground state.", "r²SCAN can make the volume of a compound of divalent Eu 5% too small.", "r²SCAN can choose the wrong magnetic order in a metal."], "caution": "The crystal's structure or ground state is in some doubt; see the notes after the results.", "values": {"sites": {"Eu": {"isomer_shift_mm_per_s": -13.8, "quadrupole_coupling_mm_per_s": -19.53, "Vzz_1e21_V_per_m2": -15.5, "asymmetry": 0.13, "Vzz_axis": "at 47° to its shortest bond (to O)"}}}, "structure": {"cell": {"a": 8.515, "b": 4.901, "c": 8.649, "beta": 109.46}, "sites": [["Eu", "2a", 0, 0, 0], ["Ga", "4c", 0.0519, 0.4826, 0.7064], ["B", "4c", 0.2427, 0.9968, 0.7967], ["O", "2b", 0, 0.3859, 0.5], ["O", "4c", 0.1054, 0.836, 0.7765], ["O", "4c", 0.1081, 0.388, 0.1991], ["O", "4c", 0.2308, 0.2689, 0.8343]], "relaxed_in": "r²SCAN", "starting_structure": "a calculated one, made by putting other elements into a structure from the Materials Project or the Crystallography Open Database and relaxing it with the learned potential PET-OMat"}, "ground_state": {"method": "r²SCAN", "program": "dft", "energy_above_hull_meV_per_atom": 61, "magnetic_order": "ferromagnetic", "kind_of_order_is_decided_in_this_method": false}, "notes_on_the_results": {"notes": ["No hyperfine field is given, since in our tests at Eu and Gd its contact part was 3 to 8 times the whole measured field.", "The remaining notes are on the crystal's structure and ground state.", "The crystal's relaxation moved far from the starting structure.", "The crystal's relaxation began in space group R32 with 12 atoms in the primitive cell, and didn't keep that symmetry.", "Another structure of this formula, one built by analogy with a form of SrGa₂B₂O₇, in space group Cmcm, lies 37 meV per atom below the crystal.", "Going by its formulas, the lowest mixture of competing phases holds more trivalent Eu than the crystal does. r²SCAN binds that ion too weakly, and so puts the crystal too low against that mixture.", "The magnetic order is undecided, since the lowest states are too close to rank with confidence.", "r²SCAN puts europium's filled 4f states too high, which often closes a gap, and then makes its magnetic order unreliable. In that functional the crystal's electrons nearly fill whole bands, so the real one may well be a semiconductor."]}, "run_times": {"this_property": ["r²SCAN single point with electric field gradients, 2 runs (12 atoms, spin-polarised): 85 s (500 k-points) and 2.4 min (1,183 k-points) on 16 vCPUs (Intel Xeon)."]}}